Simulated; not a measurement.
{"formula": "La4IrGe2", "space_group": "C2/m", "property": "Bader charges", "method": {"name": "r²SCAN, with Bader's analysis of the density", "program": "our DFT code", "known_error": "In our tests on over 100 crystals, our DFT code's and VASP's mean charges of an element differed by 0.01 e in the median, and by about 0.3 e at most, in perchlorates, where our DFT code's match a calculation with all the electrons."}, "notes": ["Sites are numbered by element in the order of the structure's list, and are given only where an element's atoms differ by 0.05 e or more.", "A Bader charge is not an oxidation state: in a salt it's usually smaller, and in an alloy it also counts how the atoms share the space.", "Our own script averages the atoms' charges, and gives any maximum of the density on a bond between two like atoms of a non-metal or metalloid to those atoms.", "Electrons between the atoms, as in an electride, count as an atom's unless the density has a maximum there.", "The values leave out spin–orbit coupling."], "caution": "The crystal's structure or ground state is in some doubt; see the notes after the results.", "values": {"mean_charges_e": {"La": 1.26, "Ir": -2.05, "Ge": -1.49}, "charges_of_unlike_sites_e": {"La1": 1.32, "La2": 1.19}, "mean_basin_volumes_Å3": {"La": 25.1, "Ir": 32.4, "Ge": 32.2}}, "structure": {"cell": {"a": 11.514, "b": 4.629, "c": 8.673, "beta": 121.41}, "sites": [["La", "4i", 0.0817, 0, 0.3604], ["La", "4i", 0.3169, 0, 0.9335], ["Ir", "2a", 0, 0, 0], ["Ge", "4i", 0.3737, 0, 0.3579]], "relaxed_in": "r²SCAN", "starting_structure": "a calculated one from the Alexandria database"}, "ground_state": {"method": "r²SCAN", "program": "our DFT code", "energy_above_hull_meV_per_atom": 66, "magnetic_order": "ferromagnetic", "kind_of_order_is_decided_in_this_method": false}, "notes_on_the_results": {"notes": ["The remaining notes are on the crystal's structure and ground state.", "DFT often gives a metal weak moments that the real one lacks, so this one's may not be real."]}, "run_times": {"this_property": ["Our DFT code, r²SCAN single point with Bader charges (7 atoms, 450 k-points, spin-polarised): 71 s on 16 vCPUs (AMD EPYC)."]}}